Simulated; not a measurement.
{"formula": "C13H16N4O4S", "space_group": "P-1", "property": "electric field gradients and quadrupole couplings", "method": {"name": "r²SCAN+rVV10", "program": "dft", "known_error": "In our tests on 74 crystals, 83 quadrupole couplings of various elements lay typically 10% from the measured ones, and within 25% four times in five, though small ones can be far off."}, "notes": ["The gradients are for atoms at rest. Vzz is the tensor's principal value of largest size. A coupling is the size of eQVzz/h, for the isotope's tabulated quadrupole moment Q (Stone, IAEA, INDC(NDS)-0833, 2021). A site's number counts its element's sites in the structure's order.", "Our tests had no ²H, and no ¹⁴N in a molecule. Where water or a CH₃, NH₃ or NH₄ group turns, a measured coupling is an average, and can be far smaller."], "caution": "The crystal's structure or ground state is in some doubt; see the notes after the results.", "values": {"sites": {"C1": {"Vzz_1e21_V_per_m2": 2.74, "asymmetry": 0.48}, "C2": {"Vzz_1e21_V_per_m2": 3.04, "asymmetry": 0.24}, "C3": {"Vzz_1e21_V_per_m2": -0.84, "asymmetry": 0.56}, "C4": {"Vzz_1e21_V_per_m2": 2.73, "asymmetry": 0.45}, "C5": {"Vzz_1e21_V_per_m2": 2.76, "asymmetry": 0.07}, "C6": {"Vzz_1e21_V_per_m2": 3.42, "asymmetry": 0.26}, "C7": {"Vzz_1e21_V_per_m2": 3.16, "asymmetry": 0.03}, "C8": {"Vzz_1e21_V_per_m2": -3.05, "asymmetry": 0.29}, "C9": {"Vzz_1e21_V_per_m2": 3.58, "asymmetry": 0.28}, "C10": {"Vzz_1e21_V_per_m2": 3.36, "asymmetry": 0.21}, "C11": {"Vzz_1e21_V_per_m2": 2.88, "asymmetry": 0.13}, "C12": {"Vzz_1e21_V_per_m2": 1.2, "asymmetry": 0.51}, "C13": {"Vzz_1e21_V_per_m2": -2.98, "asymmetry": 0.74}, "H1": {"Vzz_1e21_V_per_m2": 2.8, "asymmetry": 0.06, "isotope": "2H", "quadrupole_coupling_size_MHz": 0.193, "highest_NQR_line_MHz": 0.148}, "H2": {"Vzz_1e21_V_per_m2": 2.95, "asymmetry": 0.19, "isotope": "2H", "quadrupole_coupling_size_MHz": 0.204, "highest_NQR_line_MHz": 0.163}, "H3": {"Vzz_1e21_V_per_m2": 2.7, "asymmetry": 0.07, "isotope": "2H", "quadrupole_coupling_size_MHz": 0.187, "highest_NQR_line_MHz": 0.143}, "H4": {"Vzz_1e21_V_per_m2": 2.59, "asymmetry": 0.06, "isotope": "2H", "quadrupole_coupling_size_MHz": 0.179, "highest_NQR_line_MHz": 0.137}, "H5": {"Vzz_1e21_V_per_m2": 2.71, "asymmetry": 0.07, "isotope": "2H", "quadrupole_coupling_size_MHz": 0.187, "highest_NQR_line_MHz": 0.144}, "H6": {"Vzz_1e21_V_per_m2": 3.82, "asymmetry": 0.13, "isotope": "2H", "quadrupole_coupling_size_MHz": 0.264, "highest_NQR_line_MHz": 0.207}, "H7": {"Vzz_1e21_V_per_m2": 2.87, "asymmetry": 0.03, "isotope": "2H", "quadrupole_coupling_size_MHz": 0.199, "highest_NQR_line_MHz": 0.15}, "H8": {"Vzz_1e21_V_per_m2": 2.75, "asymmetry": 0.04, "isotope": "2H", "quadrupole_coupling_size_MHz": 0.19, "highest_NQR_line_MHz": 0.144}, "H9": {"Vzz_1e21_V_per_m2": 2.8, "asymmetry": 0.04, "isotope": "2H", "quadrupole_coupling_size_MHz": 0.194, "highest_NQR_line_MHz": 0.147}, "H10": {"Vzz_1e21_V_per_m2": 4.17, "asymmetry": 0.1, "isotope": "2H", "quadrupole_coupling_size_MHz": 0.288, "highest_NQR_line_MHz": 0.223}, "H11": {"Vzz_1e21_V_per_m2": 2.82, "asymmetry": 0.05, "isotope": "2H", "quadrupole_coupling_size_MHz": 0.195, "highest_NQR_line_MHz": 0.149}, "H12": {"Vzz_1e21_V_per_m2": 2.73, "asymmetry": 0.04, "isotope": "2H", "quadrupole_coupling_size_MHz": 0.189, "highest_NQR_line_MHz": 0.143}, "H13": {"Vzz_1e21_V_per_m2": 2.83, "asymmetry": 0.07, "isotope": "2H", "quadrupole_coupling_size_MHz": 0.196, "highest_NQR_line_MHz": 0.15}, "H14": {"Vzz_1e21_V_per_m2": 2.84, "asymmetry": 0.05, "isotope": "2H", "quadrupole_coupling_size_MHz": 0.196, "highest_NQR_line_MHz": 0.15}, "H15": {"Vzz_1e21_V_per_m2": 3.09, "asymmetry": 0.19, "isotope": "2H", "quadrupole_coupling_size_MHz": 0.213, "highest_NQR_line_MHz": 0.17}, "H16": {"Vzz_1e21_V_per_m2": 3.08, "asymmetry": 0.21, "isotope": "2H", "quadrupole_coupling_size_MHz": 0.213, "highest_NQR_line_MHz": 0.171}, "O1": {"Vzz_1e21_V_per_m2": -22.3, "asymmetry": 0.66, "isotope": "17O", "quadrupole_coupling_size_MHz": 13.8, "highest_NQR_line_MHz": 3.87}, "O2": {"Vzz_1e21_V_per_m2": -14.1, "asymmetry": 0.48, "isotope": "17O", "quadrupole_coupling_size_MHz": 8.75, "highest_NQR_line_MHz": 2.52}, "O3": {"Vzz_1e21_V_per_m2": -15.3, "asymmetry": 0.8, "isotope": "17O", "quadrupole_coupling_size_MHz": 9.48, "highest_NQR_line_MHz": 2.59}, "O4": {"Vzz_1e21_V_per_m2": -22.2, "asymmetry": 0.68, "isotope": "17O", "quadrupole_coupling_size_MHz": 13.7, "highest_NQR_line_MHz": 3.84}, "N1": {"Vzz_1e21_V_per_m2": -7.55, "asymmetry": 0.45, "Vzz_axis": "at 81° to the line to its nearest atom, an H", "isotope": "14N", "quadrupole_coupling_size_MHz": 3.73, "highest_NQR_line_MHz": 3.22}, "N2": {"Vzz_1e21_V_per_m2": -2.46, "asymmetry": 0.1, "Vzz_axis": "at 61° to its shortest bond (to O)", "isotope": "14N", "quadrupole_coupling_size_MHz": 1.22, "highest_NQR_line_MHz": 0.942}, "N3": {"Vzz_1e21_V_per_m2": -6.77, "asymmetry": 0.42, "Vzz_axis": "at 89° to the line to its nearest atom, an H", "isotope": "14N", "quadrupole_coupling_size_MHz": 3.35, "highest_NQR_line_MHz": 2.86}, "N4": {"Vzz_1e21_V_per_m2": -7.11, "asymmetry": 0.35, "Vzz_axis": "at 85° to the line to its nearest atom, an H", "isotope": "14N", "quadrupole_coupling_size_MHz": 3.51, "highest_NQR_line_MHz": 2.94}, "S": {"Vzz_1e21_V_per_m2": 21.3, "asymmetry": 0.46, "isotope": "33S", "quadrupole_coupling_size_MHz": 35.8, "highest_NQR_line_MHz": 18.5}}}, "structure": {"cell": {"a": 4.866, "b": 9.352, "c": 16.034, "alpha": 82.5, "beta": 81.92, "gamma": 85.89}, "sites": [["C", "2i", 0.0622, 0.3356, 0.29], ["C", "2i", 0.1276, 0.5353, 0.1681], ["C", "2i", 0.1803, 0.4801, 0.256], ["C", "2i", 0.2108, 0.3685, 0.4263], ["C", "2i", 0.226, 0.1939, 0.167], ["C", "2i", 0.2458, 0.2174, 0.2502], ["C", "2i", 0.3174, 0.6456, 0.0278], ["C", "2i", 0.3238, 0.5458, 0.3045], ["C", "2i", 0.4051, 0.0935, 0.1279], ["C", "2i", 0.3724, 0.9623, 0.7442], ["C", "2i", 0.4446, 0.1372, 0.2943], ["C", "2i", 0.445, 0.6898, 0.2839], ["C", "2i", 0.3946, 0.9818, 0.8273], ["H", "2i", 0.0694, 0.255, 0.1329], ["H", "2i", 0.0599, 0.7756, 0.5878], ["H", "2i", 0.2087, 0.7521, 0.0258], ["H", "2i", 0.1463, 0.6647, 0.7282], ["H", "2i", 0.2024, 0.5756, 0.9973], ["H", "2i", 0.1847, 1.0408, 0.5295], ["H", "2i", 0.2156, 0.0237, 0.7108], ["H", "2i", 0.3641, 0.7565, 0.3341], ["H", "2i", 0.3921, 0.0733, 0.0638], ["H", "2i", 0.359, 0.9087, 0.4963], ["H", "2i", 0.3911, 0.7437, 0.2239], ["H", "2i", 0.3286, 0.3211, 0.719], ["H", "2i", 0.5257, 0.655, -0.0067], ["H", "2i", 0.4607, 0.1514, 0.3593], ["H", "2i", 0.5366, 0.5734, 0.1327], ["H", "2i", 0.4736, 0.5302, 0.4209], ["O", "2i", 0.0142, 0.1431, 0.8302], ["O", "2i", 0.1054, 0.474, 0.8536], ["O", "2i", 0.2368, 0.9392, 0.5446], ["O", "2i", 0.2327, 0.1077, 0.9404], ["N", "2i", 0.0392, 0.3135, 0.3823], ["N", "2i", 0.2012, 0.0847, 0.8687], ["N", "2i", 0.3434, 0.5857, 0.1144], ["N", "2i", 0.3599, 0.4793, 0.3858], ["S", "2i", 0.2402, 0.3043, 0.5289]], "relaxed_in": "r²SCAN+rVV10", "starting_structure": "a measured one from the Crystallography Open Database"}, "ground_state": {"method": "r²SCAN+rVV10", "program": "dft", "energy_above_hull_meV_per_atom": 258, "magnetic_order": "none"}, "notes_on_the_results": {"notes": ["By Löwdin's projections, N1's p orbital along the axis of Vzz holds 1.59 electrons, and the two across it 1.23 each on average; N3's p orbital along the axis of Vzz holds 1.57 electrons, and the two across it 1.24 each on average; N4's p orbital along the axis of Vzz holds 1.58 electrons, and the two across it 1.23 each on average. These counts move charge from anions to cations, so they compare only between sites with like neighbours, and to about 0.03 electron. In our tests such counts followed large changes of a gradient, but not always those of about 10%.", "The remaining notes are on the crystal's structure and ground state.", "The crystal's relaxation moved far from the starting structure.", "Its volume ends 6% smaller than in the measured structure from which it began. The calculation leaves out thermal and zero-point expansion.", "In our tests on crystals of molecules, so narrow a gap in r²SCAN+rVV10 was typically 25 to 40% narrower than HSE06's, which may itself be too narrow."]}, "run_times": {"this_property": ["r²SCAN+rVV10 single point with electric field gradients (76 atoms, 56 k-points): 22 s on 16 vCPUs (AMD EPYC).", "r²SCAN+rVV10 single point (76 atoms, 56 k-points): 52 s on 16 vCPUs (AMD EPYC).", "Together these used 20 vCPU-minutes."]}}